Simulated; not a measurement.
{"formula": "HgZn3S4", "space_group": "Pmn2_1", "property": "elastic stiffness", "method": {"name": "r²SCAN, from the stresses under strains of about 1% with the atoms relaxed, at 0 K", "program": "dft", "known_error": "In our tests of r²SCAN on semiconductors and insulators without moments, the bulk modulus was typically 6% from the measured one (167 crystals), and the shear modulus 4%, mostly too high (57)."}, "notes": ["The constants are the independent ones, in Voigt's notation, with x along a and y in the plane of a and b.", "The first three moduli are a polycrystal's, as Hill's means of Reuss's and Voigt's bounds, and they give the sound speeds and the Debye temperature. The hydrostatic bulk modulus is a single crystal's, in the limit of zero pressure. The minimum conductivity is Cahill's estimate of what vibrations alone would carry in the same solid fully disordered, at high temperature, and isn't the crystal's.", "An elastically stable crystal can still have unstable vibrations.", "The values leave out spin–orbit coupling.", "The remaining notes are on the crystal's structure and ground state.", "The gap in r²SCAN is typically 20 to 30% too narrow, by our tests."], "values": {"bulk_modulus_GPa": 72.7, "shear_modulus_GPa": 28.8, "young_modulus_GPa": 76.4, "poisson_ratio": 0.32, "elastically_stable": true, "elastic_constants_GPa": {"C11": 112, "C12": 56.5, "C13": 45.4, "C22": 112, "C23": 45.2, "C33": 137, "C44": 24.4, "C55": 24.5, "C66": 27.4}, "density_g_per_cm3": 5.19, "hydrostatic_bulk_modulus_GPa": 72.6, "bulk_modulus_bounds_GPa": [72.6, 72.7], "shear_modulus_bounds_GPa": [28.2, 29.5], "universal_anisotropy_index": 0.23, "bulk_over_shear_modulus": 2.52, "young_moduli_along_x_y_z_GPa": [78.8, 79.1, 113], "linear_compressibilities_along_x_y_z_per_TPa": [4.84, 4.83, 4.1], "longitudinal_sound_speed_km_per_s": 4.63, "transverse_sound_speed_km_per_s": 2.36, "mean_sound_speed_km_per_s": 2.64, "debye_temperature_K": 285, "minimum_lattice_thermal_conductivity_W_per_m_K": 0.68}, "structure": {"cell": {"a": 7.788, "b": 6.739, "c": 6.4}, "sites": [["Hg", "2a", 0, 0.1646, 0], ["Zn", "2a", 0, 0.8254, 0.495], ["Zn", "4b", 0.2494, 0.3358, 0.4933], ["S", "2a", 0, 0.1605, 0.3981], ["S", "2a", 0, 0.8086, 0.86], ["S", "4b", 0.2352, 0.657, 0.3584]], "relaxed_in": "r²SCAN", "starting_structure": "a calculated one from the Alexandria database"}, "ground_state": {"method": "r²SCAN", "program": "dft", "energy_above_hull_meV_per_atom": 16, "magnetic_order": "none"}, "run_times": {"this_property": ["r²SCAN relaxation in a fixed cell for the elastic constants, 7 runs (16 atoms, 72 k-points): from 12 s (2 steps) to 28 s (5 steps) on 16 vCPUs (AMD EPYC), summing to 2.6 min."]}}